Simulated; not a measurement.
{"formula": "NaAsSe2", "space_group": "Pc", "property": "electric field gradients and quadrupole couplings", "method": {"name": "r²SCAN+rVV10", "program": "dft", "known_error": "In our tests on 74 crystals, 83 quadrupole couplings of various elements lay typically 10% from the measured ones, and within 25% four times in five, though small ones can be far off."}, "notes": ["The gradients are for atoms at rest. Vzz is the tensor's principal value of largest size. A coupling is the size of eQVzz/h, for the isotope's tabulated quadrupole moment Q (Stone, IAEA, INDC(NDS)-0833, 2021). A site's number counts its element's sites in the structure's order.", "The remaining notes are on the crystal's structure and ground state.", "The gap in r²SCAN+rVV10 is typically 20 to 30% too narrow, by our tests."], "caution": "Some of these results are doubtful; see the notes after them.", "values": {"sites": {"Na1": {"Vzz_1e21_V_per_m2": 0.47, "asymmetry": 0.28, "isotope": "23Na", "quadrupole_coupling_size_MHz": 1.19, "highest_NQR_line_MHz": 0.602}, "Na2": {"Vzz_1e21_V_per_m2": -0.54, "asymmetry": 0.83, "isotope": "23Na", "quadrupole_coupling_size_MHz": 1.36, "highest_NQR_line_MHz": 0.753}, "Na3": {"Vzz_1e21_V_per_m2": 0.35, "asymmetry": 0.89, "isotope": "23Na", "quadrupole_coupling_size_MHz": 0.876, "highest_NQR_line_MHz": 0.492}, "Na4": {"Vzz_1e21_V_per_m2": 0.48, "asymmetry": 0.94, "isotope": "23Na", "quadrupole_coupling_size_MHz": 1.2, "highest_NQR_line_MHz": 0.684}, "As1": {"Vzz_1e21_V_per_m2": -17.9, "asymmetry": 0.4, "Vzz_axis": "at 30° to its shortest bond (to Se)", "isotope": "75As", "quadrupole_coupling_size_MHz": 135, "highest_NQR_line_MHz": 69.2}, "As2": {"Vzz_1e21_V_per_m2": -17.4, "asymmetry": 0.4, "Vzz_axis": "at 39° to its shortest bond (to Se)", "isotope": "75As", "quadrupole_coupling_size_MHz": 131, "highest_NQR_line_MHz": 67.0}, "As3": {"Vzz_1e21_V_per_m2": -17.8, "asymmetry": 0.43, "Vzz_axis": "at 30° to its shortest bond (to Se)", "isotope": "75As", "quadrupole_coupling_size_MHz": 134, "highest_NQR_line_MHz": 69.1}, "As4": {"Vzz_1e21_V_per_m2": -17.2, "asymmetry": 0.37, "Vzz_axis": "at 39° to its shortest bond (to Se)", "isotope": "75As", "quadrupole_coupling_size_MHz": 130, "highest_NQR_line_MHz": 66.2}, "Se1": {"Vzz_1e21_V_per_m2": -38.2, "asymmetry": 0.45}, "Se2": {"Vzz_1e21_V_per_m2": 41.3, "asymmetry": 0.08}, "Se3": {"Vzz_1e21_V_per_m2": -37.8, "asymmetry": 0.29}, "Se4": {"Vzz_1e21_V_per_m2": 38.0, "asymmetry": 0.3}, "Se5": {"Vzz_1e21_V_per_m2": -39.2, "asymmetry": 0.48}, "Se6": {"Vzz_1e21_V_per_m2": 41.0, "asymmetry": 0.13}, "Se7": {"Vzz_1e21_V_per_m2": -38.4, "asymmetry": 0.24}, "Se8": {"Vzz_1e21_V_per_m2": 38.1, "asymmetry": 0.38}}}, "structure": {"cell": {"a": 11.676, "b": 5.906, "c": 11.849, "beta": 90.71}, "sites": [["Na", "2a", 0, 0.003, 0], ["Na", "2a", 0.2439, 0.4865, 0.4927], ["Na", "2a", 0.5002, 0.0234, 0.4734], ["Na", "2a", 0.7409, 0.0273, 0.237], ["As", "2a", 0.2296, 0.0413, 0.7749], ["As", "2a", 0.4779, 0.407, 0.7401], ["As", "2a", 0.7316, 0.4268, 0.9641], ["As", "2a", 0.9801, 0.4852, 0.789], ["Se", "2a", 0.0146, 0.0835, 0.7495], ["Se", "2a", 0.2508, 0.015, 0.9711], ["Se", "2a", 0.2654, 0.449, 0.7423], ["Se", "2a", 0.4889, 0.0144, 0.723], ["Se", "2a", 0.516, 0.4747, 0.9411], ["Se", "2a", 0.7493, 0.0345, 0.9868], ["Se", "2a", 0.768, 0.4734, 0.7605], ["Se", "2a", 0.9901, 0.4951, 0.4854]], "relaxed_in": "r²SCAN+rVV10", "starting_structure": "a measured one from the Crystallography Open Database"}, "ground_state": {"method": "r²SCAN+rVV10", "program": "dft", "energy_above_hull_meV_per_atom": 0, "magnetic_order": "none"}, "notes_on_the_results": {"notes": ["By Löwdin's projections, As1's p orbital along the axis of Vzz holds 1.08 electrons, and the two across it 0.87 each on average; As2's p orbital along the axis of Vzz holds 1.13 electrons, and the two across it 0.88 each on average; As3's p orbital along the axis of Vzz holds 1.08 electrons, and the two across it 0.87 each on average. These counts move charge from anions to cations, so they compare only between sites with like neighbours, and to about 0.03 electron. In our tests such counts followed large changes of a gradient, but not always those of about 10%.", "Where the asymmetry is near 1, Vzz's sign and axis say little."]}, "run_times": {"this_property": ["r²SCAN+rVV10 single point with electric field gradients (32 atoms, 60 k-points): 56 s on 16 vCPUs (AMD EPYC).", "r²SCAN+rVV10 single point (32 atoms, 60 k-points): 67 s on 16 vCPUs (AMD EPYC).", "Together these used 33 vCPU-minutes."]}}